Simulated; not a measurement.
{"formula": "Li2Sn(OH)6", "space_group": "P2_1/c", "property": "Seebeck coefficient against doping and temperature", "of": {"carriers": "holes"}, "method": {"name": "Boltzmann equation at a constant relaxation time, on HSE06's bands with spin–orbit coupling, as our own script fitted them to its levels and r²SCAN's", "program": "The DFT code and BoltzTraP2 26.3.1", "known_error": "In our only tests with gaps over 1 eV in r²SCAN, on three oxides and TiCoSb, whose gaps reach 2.2 eV, it fell short of all 14 measured coefficients, typically by a third. Our checks add no k-points between the lines that a note describes, so a value can occasionally be off by several times what they show, above all where many bands cross near an edge, as in a supercell."}, "notes": ["Each mass is that of one parabolic band with as many holes and the same conductivity or Seebeck coefficient.", "The values without an axis are for grains of all orientations side by side. In so low a symmetry the axes are the conductivity's principal ones, which are found anew at each doping and temperature.", "While one sign of carrier conducts, the coefficient depends on how the relaxation time changes with energy, and not on its length. The second set of values has scattering in proportion to the density of states, which in doped crystals missed measurements by more, nearly always falling short, and sometimes had the wrong sign.", "Doping only moves the Fermi level in the static crystal's bands, which is crude at 10²¹ per cm³. Phonon drag and polarons are left out, and whether the crystal can be so doped or so heated isn't calculated.", "The remaining notes are on the crystal's structure and ground state.", "The gap in r²SCAN is typically 20 to 30% too narrow, by our tests."], "caution": "Some of these results are doubtful; see the notes after them.", "structure": {"cell": {"a": 5.147, "b": 5.412, "c": 9.969, "beta": 113.88}, "sites": [["Li", "4e", 0.4434, 0.2438, 0.8447], ["Sn", "2a", 0, 0, 0], ["O", "4e", 0.0884, 0.2409, 0.8649], ["O", "4e", 0.2393, 0.7288, 0.9532], ["O", "4e", 0.387, 0.0911, 0.1645], ["H", "4e", 0.0565, 0.7425, 0.7349], ["H", "4e", 0.1575, 0.5627, 0.9314], ["H", "4e", 0.5003, 0.18, 0.1213]], "relaxed_in": "r²SCAN", "starting_structure": "a measured one from the Crystallography Open Database"}, "values": {"net_doping_per_cm3": [1e+18, 1e+19, 1e+20, 1e+21], "seebeck_coefficient_microvolt_per_K": {"300 K": [733, 535, 339, 158], "600 K": [810, 612, 414, 219], "900 K": [858, 660, 462, 265]}, "seebeck_coefficient_with_scattering_by_density_of_states_microvolt_per_K": {"300 K": [659, 461, 266, 96], "600 K": [757, 559, 361, 170], "900 K": [811, 613, 415, 220]}, "seebeck_coefficient_by_axis_microvolt_per_K": {"best conducting": {"300 K": [732, 533, 338, 158], "600 K": [809, 611, 413, 217], "900 K": [850, 652, 453, 256]}, "second": {"300 K": [734, 536, 339, 152], "600 K": [800, 601, 403, 206], "900 K": [843, 644, 446, 249]}, "third": {"300 K": [733, 535, 340, 168], "600 K": [829, 630, 432, 240], "900 K": [891, 693, 495, 300]}}, "conductivity_over_relaxation_time_1e18_per_ohm_m_s": {"300 K": [0.0039, 0.039, 0.38, 3.4], "600 K": [0.0026, 0.026, 0.25, 2.3], "900 K": [0.0019, 0.019, 0.19, 1.8]}, "conductivity_over_relaxation_time_by_axis_1e18_per_ohm_m_s": {"best conducting": {"300 K": [0.0055, 0.055, 0.54, 4.8], "600 K": [0.0036, 0.036, 0.36, 3.3], "900 K": [0.0026, 0.026, 0.26, 2.4]}, "second": {"300 K": [0.0037, 0.037, 0.37, 3.2], "600 K": [0.0024, 0.024, 0.23, 2.1], "900 K": [0.0016, 0.016, 0.16, 1.5]}, "third": {"300 K": [0.0024, 0.024, 0.23, 2.0], "600 K": [0.0017, 0.017, 0.17, 1.6], "900 K": [0.0014, 0.014, 0.14, 1.3]}}, "fermi_level_below_the_valence_band_top_eV": {"300 K": [-0.16, -0.1, -0.04, 0.04], "600 K": [-0.38, -0.26, -0.14, -0.01], "900 K": [-0.62, -0.45, -0.27, -0.08]}, "conductivity_mass_in_electron_masses": {"300 K": [7.3, 7.3, 7.4, 8.4], "600 K": [11, 11, 11, 12], "900 K": [15, 15, 15, 16]}, "seebeck_mass_in_electron_masses": {"300 K": [6.4, 6.4, 6.4, 6.6], "600 K": [5.8, 5.8, 5.8, 5.6], "900 K": [5.6, 5.6, 5.6, 5.5]}, "highest_power_factor_over_relaxation_time_1e10_W_per_m_K2_s": {"300 K": 8.4, "600 K": 11, "900 K": 12}, "doping_at_that_power_factor_per_cm3": {"300 K": 9e+20, "600 K": 1e+21, "900 K": 1e+21}, "seebeck_coefficient_at_that_power_factor_microvolt_per_K": {"300 K": 164, "600 K": 219, "900 K": 265}, "gap_of_these_bands_eV": 5.92}, "ground_state": {"method": "r²SCAN", "program": "dft", "energy_above_hull_meV_per_atom": 0, "magnetic_order": "none"}, "notes_on_the_results": {"notes": ["The holes are so heavy that they may hop rather than move in bands, which the calculation assumes.", "The bands are r²SCAN's, corrected by a fit to HSE06's own levels at 38 k-points. Near the edges the fit misses a point that is left out of it by about 5 meV, on average.", "The bands have a gap of 5.92 eV, against a gap of 4.71 eV in r²SCAN with spin–orbit coupling.", "Within 0.3 eV of their top, the valence bands have maxima at Γ (one valley), at the zone-boundary point k = (0, 0.5, 0.5) (one valley, 0.07 eV lower), at a point near k = (0.25, 0, −0.35) (2 valleys, 0.24 eV lower) and at a point near k = (0.26, 0, −0.56) (2 valleys, 0.26 eV lower). Here k is in the reciprocal axes of the conventional cell. Valleys with a barrier of under 15 meV between them count as one. Where two bands cross, the interpolation can make the crossing look like a valley.", "The sums count the calculated bands' states within 1.2 eV of the band edges, with BoltzTraP2's limit on the Fermi function's argument (fd._FD_XMAX) set to 60. For the second set, our script finds the mean squared velocity at each energy in bins of 0.005 meV, on up to eight randomly shifted k-meshes.", "BoltzTraP2 interpolated the bands from 723 k-points that symmetry leaves distinct, and misses further points near the edges by about 1 meV. The crystal's lattice planes lie up to 9.1 Å apart, so each k-point near a band edge was put on a line of 16 across the zone, at right angles to those planes. As a check, the sums were repeated with lines of half as many, and with a Fourier series that is smoother from one line to the next, each time with other random shifts. That changes the given tables of Seebeck coefficients and conductivities by 2% or less, with a coefficient's size taken as at least 86 μV/K and at most 500.", "The highest power factor is sought among the dopings of 10¹⁷ to 10²¹ per cm³ that give the coefficient the carriers' own sign, and leave the Fermi level within 0.5 eV of the gap. At 600 and 900 K it is still rising at one of those limits."]}, "run_times": {"this_property": ["r²SCAN+SOC single point with band energies, 4 runs (30 atoms, 36 k-points): from 9 s (bands at 12 k-points) to 26 s (bands at 56 k-points) on 16 vCPUs (AMD EPYC), summing to 69 s.", "Gaussian-process model of a hybrid's correction to the bands, 3 runs: 1 to 2 s each on 4 vCPUs (AMD EPYC), summing to 5 s.", "HSE06+SOC single point with band energies, 2 runs (30 atoms, 18 k-points, light settings): 89 s (bands at 12 k-points) and 1.7 min (bands at 18 k-points) on 16 vCPUs (AMD EPYC).", "r²SCAN+SOC single point with band energies, 6 runs (30 atoms, 36 k-points): from 39 s (bands at 105 k-points) to 3.0 min (bands at 104 k-points) on 16 vCPUs (Intel Xeon), summing to 8.8 min.", "BoltzTraP2, band interpolation and Boltzmann transport, 3 runs (30 atoms, 16 bands): from 39 s to 44 s (both of those: 723 irreducible k-points) on 4 vCPUs (AMD EPYC), summing to 2.1 min.", "BoltzTraP2, band interpolation and search for valleys (30 atoms, 16 bands, 101 irreducible k-points): 5 s on 4 vCPUs (AMD EPYC).", "Together these used 3.7 vCPU-hours."]}}